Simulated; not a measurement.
{"formula": "CaAg3Cl6", "space_group": "P-1", "property": "effective masses", "method": {"name": "r²SCAN+rVV10 without spin–orbit coupling or phonons, as the bare bands' conductivity masses, averaged over each edge's carriers at 300 K", "program": "The DFT code and BoltzTraP2 26.3.1"}, "notes": ["A carrier's mass is the harmonic mean over directions.", "The distance to the next band is the least at one k-point, among the states within 0.1 eV of the edge.", "The moments are held in their order, which a real crystal may have lost at 300 K. Another order, even of nearly the same energy, can halve or double a heavy mass.", "Values are capped at 50 mₑ. A heavier mass is only rough, and the interpolation's noise can make it far too light.", "The remaining notes are on the crystal's structure and ground state.", "r²SCAN+rVV10 can choose the wrong magnetic order, or give one to a crystal that really has none."], "caution": "Some of these results are doubtful; see the notes after them.", "structure": {"cell": {"a": 6.614, "b": 6.706, "c": 7.067, "alpha": 65.36, "beta": 89.97, "gamma": 62.27}, "sites": [["Ag", "1a", 0, 0, 0], ["Ag", "2i", 0.3097, 0.3938, 0.9355], ["Ca", "1f", 0.5, 0, 0.5], ["Cl", "2i", 0.095, 0.1515, 0.2399], ["Cl", "2i", 0.2438, 0.1491, 0.7689], ["Cl", "2i", 0.3983, 0.4836, 0.2508]], "relaxed_in": "r²SCAN+rVV10", "starting_structure": "a calculated one from the Alexandria database"}, "values": {"electron_mass_mₑ": 9.8, "electron_masses_by_direction_mₑ": {"at 14° from [10−1]": 6.6, "at 11° from [111]": 7.2, "at 18° from the normal to the ac plane": "over 50"}, "electron_density_of_states_mass_mₑ": 8.4, "effective_density_of_conduction_states_at_300_K_per_cm3": 6.1e+20, "distance_to_the_next_conduction_band_of_its_spin_eV": 3.39, "hole_mass_mₑ": 7.0, "hole_masses_by_direction_mₑ": {"at 17° from [10−1]": 4.0, "at 14° from [111]": 7.0, "at 24° from the normal to the ac plane": 28}, "hole_density_of_states_mass_mₑ": 7.0, "effective_density_of_valence_states_at_300_K_per_cm3": 4.6e+20, "distance_to_the_next_valence_band_of_its_spin_eV": 0.0}, "ground_state": {"method": "r²SCAN+rVV10", "program": "dft", "energy_above_hull_meV_per_atom": 62, "magnetic_order": "antiferromagnetic"}, "notes_on_the_results": {"notes": ["Electrons: 6.61 mₑ at 14° from [10−1], 7.21 at 11° from [111] and 57 at 18° from the normal to the ac plane, with a harmonic mean of 9.75. Their density-of-states mass, with all bands and valleys, is 8.36 mₑ. At the edge's own wavevector, the next band of its spin lies 4.77 eV higher. Among the states within 0.1 eV of the edge, that vertical distance falls to about 3.39 eV.", "The gap of these bands, 0.15 eV, is well under HSE06's, 0.71, so their edges may be other states than the real ones, or have other shapes.", "The magnetic cell is twice as large as the crystal's primitive cell. That folds the bands, so the next band can be the same one, brought from another wavevector.", "A check of the slopes at some points suggests that the interpolation makes the holes about 12% too heavy.", "The remaining notes are on the crystal's structure and ground state.", "In r²SCAN+rVV10, a gap as narrow as this crystal's is often half the real one, or less."], "on_the_method": {"known_error": "We have no test on magnets or on bands as narrow as its electrons' and holes', whose masses depend strongly on the functional, and whose real carriers often hop as small polarons."}}, "run_times": {"this_property": ["r²SCAN+rVV10 single point with band energies, 5 runs (20 atoms, 192 k-points, spin-polarised): from 46 s (bands at 61 k-points) to 3.8 min (bands at 320 k-points) on 16 vCPUs, summing to 12 min.", "BoltzTraP2, band interpolation and Boltzmann transport (20 atoms, 16 bands, 558 irreducible k-points): 10 s on 4 vCPUs (AMD EPYC).", "Together these used 3.3 vCPU-hours."]}}